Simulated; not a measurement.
{"formula": "Ba3BiN", "space_group": "P6_3/mmc", "property": "surface energy and band edges", "of": {"face": "(1 0 -1 1)", "terminations": ["half a plane of Ba, with N at 0.43 Å beneath it as cut", "half a plane of Ba, with BaBi at 1.56 Å beneath it as cut"]}, "method": {"name": "r²SCAN+rVV10 on a slab", "program": "dft"}, "notes": ["The cut leaves half of one plane on each side, and a face that ends in a whole plane can have very different values.", "The cut breaks 14.0 Ba–Bi (3.81 to 4.05 Å) and 4.2 Ba–N (2.68 Å) bonds per nm², for the two new faces together.", "The slab's two sides differ, so its energy and stress are their means, and any pair of numbers is in the order of the terminations.", "The slab is bare and stoichiometric. A learned potential (PET-OMat) chose its cut.", "The values leave out spin–orbit coupling.", "The remaining notes are on the crystal's structure and ground state.", "Without spin–orbit coupling, the gap in r²SCAN+rVV10 of a compound of Pb, Bi or Po can be far wider than the real one, as it is in PbTe and Bi₂Te₃.", "With spin–orbit coupling a gap in r²SCAN+rVV10 is usually too narrow, so it needn't be nearer the real one than the gap without."], "caution": "Some of these results are doubtful; see the notes after them.", "values": {"mean_surface_energy_J_per_m2": null, "ionisation_energy_eV": null, "electron_affinity_eV": null}, "structure": {"cell": {"a": 7.616, "c": 6.668}, "sites": [["Ba", "6h", 0.8413, 0.6826, 0.25], ["Bi", "2c", "1/3", "2/3", 0.25], ["N", "2a", 0, 0, 0]], "relaxed_in": "r²SCAN+rVV10", "starting_structure": "a calculated one from the Materials Project", "slab": {"atoms": 50, "thickness_A": 23.4, "surface_cell": {"a": 7.62, "b": 10.12, "gamma": 67.9}}}, "ground_state": {"method": "r²SCAN+rVV10", "program": "dft", "energy_above_hull_meV_per_atom": 0, "magnetic_order": "none"}, "notes_on_the_results": {"notes": ["As cut, the slab has an electric field inside, from a polar cut or from charge that passes between its sides, and it wasn't relaxed. Another termination of this face needn't have one. Such a field tilts a slab's levels, and makes its energy depend on its thickness. So its figures are unreliable, and none is given as a value.", "The remaining notes are on the crystal's structure and ground state.", "Learned potentials relaxed some other structures of this formula and put them higher, and DFT didn't calculate them, so one may still be lower."], "on_the_method": {"known_error": "None applies, since it gives no value."}}, "run_times": {"this_property": ["The learned potential PET-OMat, first guess at the structure, which DFT may not use (10 atoms): 9 s on 4 vCPUs (AMD EPYC).", "The learned potential PET-OMat, screening and relaxations of candidate slabs, 3 runs (at most 128 atoms): from 34 s (1 face) to 4.7 min (12 faces) on 16 vCPUs (Intel Xeon), summing to 6.5 min.", "r²SCAN+rVV10 relaxation in a fixed cell, 6 runs (cell with vacuum): from 13 s (20 atoms, 9 k-points, 4 steps) to 3.5 min (100 atoms, 6 k-points, 6 steps) on 16 vCPUs (AMD EPYC), summing to 6.8 min.", "r²SCAN+rVV10 single point, 12 runs: from 8 s (20 atoms, 48 k-points) to 3.6 min (50 atoms, 48 k-points, cell with vacuum) on 16 vCPUs (AMD EPYC), summing to 9.5 min.", "r²SCAN+rVV10 single point, 4 runs: from 12 s (10 atoms, 135 k-points) to 23 s (20 atoms, 9 k-points, cell with vacuum) on 4 vCPUs (AMD EPYC), summing to 69 s.", "r²SCAN+rVV10 single point with band energies, 3 runs (cell with vacuum): from 38 s (30 atoms, 20 k-points, bands at 16 k-points) to 4.0 min (100 atoms, 6 k-points, bands at 14 k-points) on 16 vCPUs (AMD EPYC), summing to 5.9 min.", "r²SCAN+rVV10 single point with band energies, 2 runs (10 atoms, bands at 1 k-point): 8 s (3×3×3 k-mesh) and 10 s (4×4×4 k-mesh) on 4 vCPUs (AMD EPYC).", "HSE06 single point with band energies (10 atoms, 4×4×4 k-mesh, bands at 1 k-point): 26 s on 16 vCPUs (AMD EPYC).", "HSE06 single point, 2 runs (cell with vacuum): 5.2 min (20 atoms, 9 k-points) and 25 min (30 atoms, 6 k-points) on 16 vCPUs (AMD EPYC).", "HSE06 single point (60 atoms, 4 k-points, cell with vacuum): 36 min on 32 vCPUs (AMD EPYC).", "Together these used 35 vCPU-hours.", "These runs were for 4 cuts of its faces together."]}}